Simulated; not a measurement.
{"formula": "CoRu7", "space_group": "P-6m2", "property": "vacancy", "of": {"defect": "Ru vacancy", "site": ["Ru", "3k", 0.838, 0.162, 0.5], "charge": 0}, "method": {"name": "r²SCAN supercell, relaxed in a fixed cell", "program": "dft", "known_error": "In 25 pure metals the vacancy's energy was 0.3 eV from the measured one on average and up to 1.1 eV off; no alloy or metallic compound was checked, and of magnetic compounds only two oxides, whose O vacancies were 0.3 and 0.9 eV too high."}, "notes": ["It is in an antiferromagnetic supercell of 64 atoms that repeats every 10.0 Å.", "An element's sites are numbered in the order in which the structure lists them.", "The remaining notes are on the crystal's structure and ground state.", "r²SCAN puts the magnetic metals Cr, Fe and Co too low in energy beside many of their compounds, so one that has been made can seem unstable, most of all where that element is among its competing phases.", "r²SCAN can give a metal moments that are too large, or that the real one lacks, and can choose the wrong order."], "caution": "Some of these results are doubtful; see the notes after them.", "structure": {"cell": {"a": 5.368, "c": 4.224}, "sites": [["Co", "1a", 0, 0, 0], ["Ru", "1d", "1/3", "2/3", 0.5], ["Ru", "3j", 0.5001, 0.4999, 0], ["Ru", "3k", 0.838, 0.162, 0.5]], "relaxed_in": "r²SCAN", "starting_structure": "an ordered model of a disordered alloy, made by putting other elements into a structure from the Materials Project or the Crystallography Open Database and relaxing it with the learned potential PET-OMat"}, "values": {"formation_energy_with_its_atom_put_in_its_element_eV": 2.36, "the_same_with_no_atom_moved_eV": 2.46, "element_as": "hcp Ru (space group P6_3/mmc)", "change_of_net_moment_muB": 0.3}, "ground_state": {"method": "r²SCAN", "program": "dft", "energy_above_hull_meV_per_atom": 77, "magnetic_order": "antiferromagnetic"}, "notes_on_the_results": {"notes": ["Of the sites that DFT relaxed, the cheapest is Ru3.", "Relaxing moves the nearest atoms: 2 Co by under 0.01 Å on average; 10 Ru by 0.03 Å inwards on average.", "A learned potential (PET-OMat) gave DFT its first guesses, and found no other low minimum by pushing the atoms around this vacancy. Also relaxed: another Ru3, 0.02 eV higher (its largest move is Ru's 0.05 Å); Ru2, 0.04 eV higher (its largest move is Ru's 0.03 Å); another Ru2, 0.10 eV higher (its largest move is Ru's 0.03 Å); Ru1, 0.28 eV higher. Part of that comparison is only on the relaxation's coarser k-points.", "The crystal lies above a mixture that has elemental Ru, so Ru's chemical potential in it may be above the element's, which would raise the energy by as much.", "The remaining notes are on the crystal's structure and ground state.", "A non-collinear magnetic order, of which none was calculated, is likely to be lower."]}, "run_times": {"this_property": ["The learned potential PET-OMat, relaxations of a supercell with a vacancy (63 atoms, 5 defect positions): 45 s on 16 vCPUs (AMD EPYC).", "r²SCAN relaxation in a fixed cell, 6 runs (3×3×3 k-mesh, spin-polarised): from 2.9 min to 4.2 min (both of those: 63 atoms, 4 steps) on 16 vCPUs (AMD EPYC), summing to 21 min.", "r²SCAN single point, 8 runs (spin-polarised): from 58 s (16 atoms, 768 k-points) to 9.5 min (63 atoms, 192 k-points) on 16 vCPUs (AMD EPYC), summing to 29 min.", "r²SCAN single point (16 atoms, 108 k-points, spin-polarised): 40 s on 4 vCPUs (AMD EPYC).", "r²SCAN single point, 2 runs (63 atoms, 192 k-points, spin-polarised): 6.7 to 8.9 min each on 32 vCPUs (AMD EPYC).", "Together these used 22 vCPU-hours.", "Its runs, timed or not, include those on the perfect crystal, but not any shared ones behind its element's energy."]}}